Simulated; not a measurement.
{"formula": "NiPdAuSn", "space_group": "F-43m", "property": "orbital make-up of the electronic states", "method": {"name": "r²SCAN, with Löwdin's projections of the states", "program": "our DFT code", "known_error": "In our tests on 61 crystals, our DFT code and VASP agreed within 0.05 eV on a centre and 1 point on a share nine times in ten, but another choice of orbitals often changes a share by 10 to 60% of itself, and typically moves a centre by 0.1 eV, or by 0.3 for an early metal's d and 0.7 for a metal's p."}, "notes": ["Our DFT code projects the states on free atoms' orbitals, made orthogonal by Löwdin's method, and our own script averages over energy, so counts and shares are approximate.", "A shell's centre is the mean energy of the middle 80% of its filled states, over all its element's atoms, and its marks are the means around their 10% and 90% points. Its count includes its share of the bonds, so a formally empty shell has one too.", "Energies are from the Fermi level, and states are counted down to −12 eV, or −17 for Sn 5s and Sn 5p. A shell may have gaps between its marks, so its centre is a mean and needn't be a level. Weight in a distant band can pull a mark far out, and the centre too.", "Densities of states are of both spins, and are converged to about 5%, except beside narrow peaks and in dips. Those at the Fermi level are averaged over about 0.1 eV, so beside a steep edge they take in its tail.", "The rest of the states lies in shells that aren't named, such as most elements' outer s, or in no orbital, as between the atoms. Most metals' empty p shells aren't projected on, so their neighbours' counts and shares take in part of that weight.", "These states are calculated without spin–orbit coupling, which would split Au 5d and Sn 5p."], "values": {"filled_shells": {"Ni 3d": {"electrons_per_atom": 9.0, "centre_eV": -1.42, "lower_mark_eV": -3.0, "upper_mark_eV": -0.7}, "Pd 4d": {"electrons_per_atom": 9.4, "centre_eV": -3.38, "lower_mark_eV": -5.7, "upper_mark_eV": -1.6}, "Au 5d": {"electrons_per_atom": 9.7, "centre_eV": -4.84, "lower_mark_eV": -6.1, "upper_mark_eV": -2.3}, "Sn 5s": {"electrons_per_atom": 1.4, "centre_eV": -8.34, "lower_mark_eV": -10.1, "upper_mark_eV": -2.9}, "Sn 5p": {"electrons_per_atom": 2.9, "centre_eV": -4.17, "lower_mark_eV": -6.9, "upper_mark_eV": -0.9}}, "states_at_the_fermi_level_per_eV_per_atom": 0.44, "mean_states_per_eV_per_atom_in_ranges_from_the_fermi_level": {"−1.5 to 0 eV": 1.22, "−0.3 to 0 eV": 0.49, "0 to 0.3 eV": 0.41, "0 to 1.5 eV": 0.33}, "shares_at_the_fermi_level_percent": {"Ni 3d": 39, "Sn 5p": 23, "Pd 4d": 14, "Au 5d": 6, "Sn 5s": 4, "the rest": 14}, "states_at_the_fermi_level_per_eV_per_atom_of_its_element": {"Ni 3d": 0.67, "Pd 4d": 0.24, "Au 5d": 0.11, "Sn 5s": 0.071, "Sn 5p": 0.41}}, "structure": {"cell": {"a": 6.315}, "sites": [["Ni", "4a", 0, 0, 0], ["Pd", "4b", 0.5, 0.5, 0.5], ["Au", "4c", 0.25, 0.25, 0.25], ["Sn", "4d", 0.75, 0.75, 0.75]], "relaxed_in": "r²SCAN", "starting_structure": "a calculated one from the Open Quantum Materials Database"}, "ground_state": {"method": "r²SCAN", "program": "our DFT code", "energy_above_hull_meV_per_atom": 96, "magnetic_order": "none"}, "notes_on_the_results": {"notes": ["Within 1.5 eV of the Fermi level the density of states, per eV and atom and averaged over about 0.1 eV, is highest (3.05) at −1.10 eV. It stays above half of that from −1.33 to −0.93 eV. Within 1.5 eV of the Fermi level it is lowest (0.21) at the upper end of that range."]}, "run_times": {"this_property": ["Our DFT code, r²SCAN single point with density of states (4 atoms, 10×10×10 k-mesh, 18×18×18 k-mesh for the density of states): 26 s on 4 vCPUs (Intel Xeon)."]}}